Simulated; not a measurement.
{"formula": "Ca4Mg3Zn2", "space_group": "C2/m", "property": "orbital make-up of the electronic states", "method": {"name": "r²SCAN, with Löwdin's projections of the states", "program": "our DFT code", "known_error": "In our tests on 61 crystals, our DFT code and VASP agreed within 0.05 eV on a centre and 1 point on a share nine times in ten, but another choice of orbitals often changes a share by 10 to 60% of itself, and typically moves a centre by 0.1 eV, or by 0.3 for an early metal's d and 0.7 for a metal's p."}, "notes": ["Our DFT code projects the states on free atoms' orbitals, made orthogonal by Löwdin's method, and our own script averages over energy, so counts and shares are approximate.", "A shell's centre is the mean energy of the middle 80% of its filled states, over all its element's atoms, and its marks are the means around their 10% and 90% points. Its count includes its share of the bonds, so a formally empty shell has one too.", "In our tests against measurement (in arXiv:1505.05245 and arXiv:2007.11150), r²SCAN put the d states of Zn and Cd 1.6 to 3.2 eV too high.", "Energies are from the Fermi level, and states are counted down to −17 eV. A shell may have gaps between its marks, so its centre is a mean and needn't be a level. Weight in a distant band can pull a mark far out, and the centre too.", "Densities of states are of both spins, and are converged to about 5%, except beside narrow peaks and in dips. Those at the Fermi level are averaged over about 0.1 eV, so beside a steep edge they take in its tail.", "The empty d shell of Ca is projected on for the shares, and not for the counts.", "The d shell of Ca is wide enough to take in part of the neighbours' states, so its weight at the Fermi level can be too high."], "caution": "Some of these results are doubtful; see the notes after them.", "structure": {"cell": {"a": 16.181, "b": 4.445, "c": 7.496, "beta": 107.56}, "sites": [["Ca", "4i", 0.2306, 0, 0.1911], ["Ca", "4i", 0.4203, 0, 0.6462], ["Mg", "2a", 0, 0, 0], ["Mg", "4i", 0.0932, 0, 0.7037], ["Zn", "4i", 0.3963, 0, 0.0497]], "relaxed_in": "r²SCAN", "starting_structure": "a calculated one from the Alexandria database"}, "values": {"filled_shells": {"Zn 3d": {"electrons_per_atom": 10.0, "centre_eV": -7.34, "lower_mark_eV": -7.4, "upper_mark_eV": -7.3}}, "states_at_the_fermi_level_per_eV_per_atom": 0.66, "mean_states_per_eV_per_atom_in_ranges_from_the_fermi_level": {"−1.5 to 0 eV": 0.53, "−0.3 to 0 eV": 0.64, "0 to 0.3 eV": 0.63, "0 to 1.5 eV": 0.68}, "shares_at_the_fermi_level_percent": {"Ca 3d": 52, "the rest": 48}, "states_at_the_fermi_level_per_eV_per_atom_of_its_element": {"Ca 3d": 0.78, "Zn 3d": 0.006}}, "ground_state": {"method": "r²SCAN", "program": "our DFT code", "energy_above_hull_meV_per_atom": 58, "magnetic_order": "none"}, "notes_on_the_results": {"notes": ["Within 1.5 eV of the Fermi level the density of states, per eV and atom and averaged over about 0.1 eV, is highest (0.81) at +0.50 eV. Within 1.5 eV of the Fermi level it is lowest (0.36) at −1.45 eV.", "The rest of the states lies in shells that aren't named, such as most elements' outer s, or in no orbital, as between the atoms. At the Fermi level it is so large that the named shells are a poor description. Most metals' empty p shells aren't projected on, so their neighbours' counts and shares take in part of that weight."]}, "run_times": {"this_property": ["Our DFT code, r²SCAN single point with density of states, 2 runs (9 atoms, 320 k-points, 2,025-point k-mesh for the density of states): 38 to 42 s each on 16 vCPUs (AMD EPYC).", "Of these, the runs added for the analysis of the shells (methods run: r²SCAN) used 10 vCPU-minutes.", "Of these, the runs added for the analysis of the Fermi level (methods run: r²SCAN) used 11 vCPU-minutes.", "A calculation may also rest on runs that weren't added for it."]}}